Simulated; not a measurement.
{"formula": "LaAu(CO3)2", "space_group": "C2/c", "property": "electronic permittivity and Born charges", "method": {"name": "HSE06 perturbation theory, with the ions held, on the structure from r²SCAN", "program": "dft", "known_error": "In our tests of HSE06 on 19 crystals without moments, the electronic permittivity was typically 2% from the measured one, and at worst 35% too low."}, "notes": ["The indices and the reflectance, at normal incidence, hold well below the gap and above the vibrations, and the polarisability is by Clausius and Mossotti's relation. A single permittivity is a mean over directions, and the single index and the reflectance follow from the mean electronic permittivity. The principal indices are listed lowest first, and the birefringence is their spread.", "Tensors have x along a and y in the plane of a and b, and a Born tensor is that of the atom at its site's listed position, with a row for each direction of the field. An element's sites are numbered in the structure's order.", "The structure's stability wasn't tested in HSE06.", "The values leave out spin–orbit coupling.", "The remaining notes are on the crystal's structure and ground state.", "In our tests on compounds of Rh, Ir, Pd, Pt or Au with oxygen or a halogen, the gap in r²SCAN was typically 30 to 50% narrower than HSE06's, which may itself be too wide.", "With spin–orbit coupling a gap in r²SCAN is usually too narrow, so it needn't be nearer the real one than the gap without."], "structure": {"cell": {"a": 9.75, "b": 9.218, "c": 7.805, "beta": 124.48}, "sites": [["La", "4e", 0, 0.0831, 0.25], ["Au", "4e", 0, 0.5907, 0.25], ["C", "8f", 0.24, 0.3646, 0.205], ["O", "8f", 0.1239, 0.0923, 0.6278], ["O", "8f", 0.1446, 0.2748, 0.2062], ["O", "8f", 0.2141, 0.4241, 0.0366]], "relaxed_in": "r²SCAN", "starting_structure": "a calculated one from the Alexandria database"}, "values": {"electronic_permittivity": 3.01, "refractive_index": 1.74, "principal_refractive_indices": [1.675, 1.707, 1.821], "birefringence": 0.145, "reflectance_below_the_gap": 0.072, "electronic_polarisability_Å3_per_formula_unit": 13.9, "electronic_permittivity_tensor": [[2.93, 0, 0.08], [0, 2.81, 0], [0.08, 0, 3.3]], "born_charges_e": [{"site": "La", "mean": 4.52, "tensor": [[4.69, 0, -0.22], [0, 4.54, 0], [-0.29, 0, 4.33]]}, {"site": "Au", "mean": 0.85, "tensor": [[0.4, 0, 0.36], [0, 0.34, 0], [0.41, 0, 1.81]]}, {"site": "C", "mean": 2.51, "tensor": [[2.28, 1.23, 0.47], [1.35, 1.93, 0.04], [-0.1, -0.35, 3.33]]}, {"site": "O1", "mean": -1.92, "tensor": [[-1.56, -0.58, -0.55], [-0.58, -1.29, -0.35], [-0.34, -0.35, -2.91]]}, {"site": "O2", "mean": -1.79, "tensor": [[-2.19, -1.35, 0.1], [-1.33, -2.15, 0.15], [0.16, 0.16, -1.02]]}, {"site": "O3", "mean": -1.49, "tensor": [[-1.07, -0.44, -0.1], [-0.52, -0.93, 0.21], [0.22, 0.46, -2.46]]}]}, "ground_state": {"method": "r²SCAN", "program": "dft", "energy_above_hull_meV_per_atom": 64, "magnetic_order": "none"}, "run_times": {"this_property": ["HSE06 single point (20 atoms, 12 k-points): 17 s on 16 vCPUs (Intel Xeon).", "HSE06 DFPT permittivity and Born charges with their ground state (20 atoms, 12 k-points, further k-points of its own for the field's response): 1.9 min on 16 vCPUs (Intel Xeon).", "Together these used 35 vCPU-minutes."]}}